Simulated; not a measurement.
{"material": "R-3c Ga₂O₃(0001) on Pm-3m RuAl(111), which rearranged", "what": "A dielectric film's permittivity, and the inverse capacitance of its ideal interface, calculated in r²SCAN+rVV10", "check_against_measurements": "The interface capacitance from this method failed its check against measurements, so it is only an ideal, abrupt interface's and shouldn't be taken for a real device's. On six measured capacitors it did worse than guessing, being about 60 m²/F too low for two of amorphous Al₂O₃, for which sapphire stood in, and from 7 too low to 9 too high for the others. The permittivities were far better than guessing, but also missed the bars that were set beforehand: the static one through a few crystals with soft modes, and the electronic one narrowly.", "cell": {"method": "Both lattices are from r²SCAN+rVV10 in VASP, and the electrode is strained to fit the film. This is the pair's smallest fit, whose faces needn't be those that would grow. The learned potential PET-MAD, with D3's dispersion, relaxed 32 placings and chose the endings and how the two lie. r²SCAN+rVV10 in our DFT code then relaxed the stack to 0.01 eV/Å, within any symmetry that it nearly had, and with the electrode's last 3 Å held where that potential left it. The DFT runs have no spin. It wasn't searched for unstable modes, and nothing tests whether the two would react.", "film": {"bulk_lattice_lengths_A": [4.985, 4.985, 13.421], "atoms": 150, "thickness_between_outer_atoms_A": 21.4, "plane_at_the_interface_before_relaxing": "3 Ga"}, "electrode": {"bulk_lattice_lengths_A": [2.979, 2.979, 2.979], "atoms": 48, "thickness_between_outer_atoms_A": 10.2, "plane_at_the_interface_before_relaxing": "4 Al", "strain_in_the_plane": "+2.5% and +2.5%"}, "shortest_distance_across": "1.81 Å, from the electrode's Al to the film's O"}, "warnings": ["Some of these results are doubtful; see the notes after them."], "definitions": "The permittivity is along the film's normal. For a film of thickness t, 1/C per area is t/(ε ε₀) plus this one interface's inverse capacitance, and a capacitor's other interface adds its own. t counts from where the film would begin if all its atoms had the density of its middle, and each Å by which that plane is moved into the film adds 11.29/ε m²/F. A negative value only means that the film acts thinner than t. The added oxide thickness is the same quantity in Å of SiO₂. The electrode's imperfect screening is included. A small part of that, the Fermi level's rise within its bands, was worked out from its levels outside the program. Here t counts from -0.04 Å above the electrode's highest atom. Our DFT code's own output counts t from the input's dielectric_boundary, midway between the two sides, and lacks that small part, so it prints another value.", "with_relaxed_ions": {"method": "r²SCAN+rVV10, on 4×4 k-points with 0.15 eV of Gaussian smearing. A charged sheet over the film draws in 3×10¹² holes per cm², and the values come from a straight line through the potential's change in the film. The ions relax in its field, at 0 K, with the film free along its normal and in shear but clamped in its plane. Constant forces cancel those that the first relaxation left. Electrons were tried first, with frozen ions, and gave no value.", "program": "Our DFT code (PAW, 500 eV)", "known_error": "The permittivity was a median of 4% from measurements at room temperature, on 39 crystals, but four of the five measured above 30 came out 18 to 110% too high. The inverse capacitance failed its check, and in trials on about 40 stacks a thicker film, a tighter relaxation or an electrode's finer k-mesh moved it by up to 0.8 m²/F, but for one that then fell into another structure.", "warnings": ["Some of these results are doubtful; see the notes after them."], "errors_from_the_lines_bend_and_any_leak_alone": {"permittivity": 0.3, "inverse_capacitance_m2_per_F": 0.1}, "static_permittivity": 18.3, "inverse_interface_capacitance_m2_per_F": -0.8, "added_oxide_thickness_A": -0.3, "notes_on_the_results": {"warnings": ["The gate stack's results may be far off because 0.2% of the carriers leaked into the film. Try fewer carriers or a smaller smearing width. If the film atoms closest to the channel are conducting, move dielectric_boundary past them.", "The gate stack's results may be inaccurate because the permittivity varies by 1.7% near the middle of the film. Use a thicker film of one material."]}}, "with_frozen_ions": {"method": "r²SCAN+rVV10, on 4×4 k-points with 0.15 eV of Gaussian smearing. A charged sheet over the film draws in 3×10¹² holes per cm², and the values come from a straight line through the potential's change in the film. The ions are frozen. Electrons were tried first, with frozen ions, and gave no value.", "program": "Our DFT code (PAW, 500 eV)", "known_error": "The permittivity was 5% too high on average, against 36 measured crystals. This inverse capacitance wasn't compared with measurements. A k-mesh twice as fine moved it by up to 0.3 m²/F on ten electrodes. VASP repeated it within 0.5 on five of the six stacks that had a value in both codes.", "warnings": ["Some of these results are doubtful; see the notes after them."], "errors_from_the_lines_bend_and_any_leak_alone": {"permittivity": 0.06, "inverse_capacitance_m2_per_F": 0.5}, "electronic_permittivity": 4.12, "inverse_interface_capacitance_m2_per_F": 0.1, "added_oxide_thickness_A": 0.0, "notes_on_the_results": {"warnings": ["The gate stack's results may be far off because 1.2% of the carriers leaked into the film. Try fewer carriers or a smaller smearing width. If the film atoms closest to the channel are conducting, move dielectric_boundary past them.", "The gate stack's results may be inaccurate because the permittivity varies by 1.5% near the middle of the film. Use a thicker film of one material."]}}, "bulk_crystal": {"method": "The dielectric response of the film's bulk crystal in r²SCAN+rVV10, along the film's normal, at 0 K and in a fixed cell", "program": "our DFT code", "known_error": "Against measurements, the electronic value was 5% too high on average (41 crystals). The static one was a median of 5% off (43), but up to 60% too high where a mode is soft, and over three times too high in rutile.", "pressure_at_this_lattice_GPa": -1.2, "static_permittivity": 17.9, "electronic_permittivity": 3.95}, "structure": {"about": "As relaxed above. The first 150 atoms are the film's.", "cell_in_the_plane_A": [[0.0, 8.635], [-7.478, -4.318]], "symbols": "Ga O O O Ga Ga O O O Ga Ga O O O Ga Ga O O O Ga Ga O O O Ga Ga O O O Ga Ga O O O Ga Ga O O O Ga Ga O O O Ga Ga O O O Ga Ga O O O Ga Ga O O O Ga Ga O O O Ga Ga O O O Ga Ga O O O Ga Ga O O O Ga Ga O O O Ga Ga O O O Ga Ga O O O Ga Ga O O O Ga Ga O O O Ga Ga O O O Ga Ga O O O Ga Ga O O O Ga Ga O O O Ga Ga O O O Ga Ga O O O Ga Ga O O O Ga Ga O O O Ga Ga O O O Ga Ru Al Ru Al Ru Al Ru Al Ru Al Ru Al Ru Al Ru Al Ru Al Ru Al Ru Al Ru Al Ru Al Ru Al Ru Al Ru Al Ru Al Ru Al Ru Al Ru Al Ru Al Ru Al Ru Al Ru Al", "positions_A": "-3.12 3.99 37.45; -3.85 -0.27 37.36; -1.57 1.17 37.36; -3.95 2.42 37.36; -5.61 2.55 36.48; -3.12 1.11 36.12; -4.84 3.89 35.13; -7.16 2.54 35.13; -4.84 1.21 35.13; -3.12 3.99 34.26; -5.61 2.55 33.72; -3.89 2.68 32.88; -6.59 3.98 32.88; -1.38 0.99 32.88; -3.12 1.11 32.07; -3.12 3.99 31.45; -2.37 2.42 30.65; -4.63 1.11 30.65; -2.37 -0.20 30.65; -5.61 2.55 29.83; -3.12 1.11 29.24; -6.37 1.24 28.42; -4.10 2.55 28.42; -6.37 3.86 28.42; -3.12 3.99 27.60; -5.61 2.55 27.00; -4.86 0.98 26.19; -4.63 3.99 26.18; -2.37 2.68 26.18; -3.12 1.10 25.37; -3.12 3.99 24.77; -3.88 -0.20 23.95; -1.61 1.10 23.96; -3.89 2.42 23.95; -5.63 2.55 23.14; -3.15 1.11 22.54; -4.86 3.86 21.73; -7.12 2.53 21.73; -4.87 1.22 21.69; -3.11 3.99 20.96; -5.57 2.51 20.30; -3.88 2.65 19.47; -6.60 3.95 19.52; -1.38 0.97 19.49; -3.10 1.11 18.43; -3.07 4.01 18.15; -2.32 2.51 17.38; -4.66 1.13 16.98; -2.29 -0.26 17.29; -5.66 2.74 16.48; -5.61 -0.33 37.45; -6.34 4.05 37.36; -4.06 5.49 37.36; -6.44 -1.89 37.36; -0.63 2.55 36.48; -5.61 -3.21 36.12; -7.34 -0.43 35.13; -2.17 2.54 35.13; -7.33 -3.11 35.13; -5.61 -0.33 34.26; -0.63 2.55 33.72; -6.38 -1.64 32.88; -1.61 3.98 32.88; -3.87 5.30 32.88; -5.61 5.43 32.08; -5.61 -0.33 31.45; -4.86 -1.90 30.65; -7.13 -3.21 30.65; -4.86 4.12 30.65; -0.63 2.55 29.83; -5.61 5.43 29.24; -1.39 1.24 28.42; -6.59 -1.77 28.42; -1.39 3.86 28.42; -5.62 -0.33 27.60; -0.63 2.55 27.00; -7.35 -3.34 26.19; -7.13 -0.33 26.19; -4.86 -1.64 26.19; -5.62 5.43 25.37; -5.61 -0.33 24.77; -6.37 4.12 23.95; -4.10 5.43 23.95; -6.37 -1.90 23.95; -0.63 2.54 23.13; -5.60 5.44 22.54; -7.33 -0.47 21.70; -2.14 2.54 21.75; -7.33 -3.08 21.71; -5.63 -0.33 20.81; -0.64 2.51 20.30; -6.38 -1.64 19.39; -1.59 3.99 19.61; -3.86 5.34 19.55; -5.62 5.38 18.82; -5.61 -0.36 17.86; -4.77 -1.80 16.87; -7.05 -3.23 17.22; -4.82 4.25 17.41; -0.83 2.35 16.24; -0.63 8.30 37.45; -1.35 4.05 37.36; -6.55 1.17 37.36; -1.46 6.74 37.36; -3.12 6.86 36.48; -0.63 5.43 36.12; -2.35 -0.43 35.13; -4.67 -1.77 35.13; -2.35 5.53 35.13; -0.63 -0.33 34.26; -3.12 -1.77 33.72; -1.39 7.00 32.88; -4.10 -0.34 32.88; -6.36 0.99 32.88; -0.63 5.43 32.08; -0.63 8.30 31.45; -7.35 2.42 30.65; -2.14 5.43 30.65; -7.35 -0.20 30.65; -3.12 6.86 29.83; -0.63 5.42 29.24; -3.88 5.55 28.42; -1.61 6.86 28.42; -3.88 -0.46 28.42; -0.63 8.30 27.60; -3.12 6.86 27.00; -2.37 5.30 26.18; -2.14 -0.33 26.19; -7.35 2.68 26.19; -0.63 5.43 25.37; -0.63 8.31 24.78; -1.38 4.11 23.96; -6.59 1.10 23.96; -1.38 6.74 23.97; -3.11 6.87 23.13; -0.62 5.40 22.55; -2.39 -0.45 21.73; -4.65 -1.74 21.68; -2.36 5.56 21.77; -0.64 8.30 20.95; -3.16 -1.69 20.29; -1.39 7.03 19.59; -4.14 -0.31 19.35; -6.37 0.96 19.41; -0.68 5.47 18.88; -8.11 4.00 18.13; -7.33 2.38 17.31; -2.01 5.39 17.44; -7.26 -0.33 16.88; -2.98 7.08 16.08; -2.98 -0.55 6.00; -1.73 5.93 6.64; -0.48 3.77 7.35; -2.97 -0.55 8.37; -1.73 5.91 9.16; -0.48 3.77 10.05; -2.98 -0.57 10.82; -1.74 5.89 11.64; -0.47 3.78 12.81; -2.90 -0.47 13.34; -1.77 6.03 14.17; -8.17 1.08 16.19; -2.98 3.76 6.00; -1.73 1.61 6.64; -0.48 8.09 7.35; -2.97 3.77 8.37; -1.73 1.63 9.15; -0.48 8.10 9.90; -2.97 3.77 10.88; -1.73 1.61 11.60; -0.47 8.07 12.41; -3.03 3.81 13.45; -1.69 1.68 14.08; -0.51 8.15 14.80; -6.72 -2.71 6.00; -5.47 3.77 6.64; -4.22 1.61 7.35; -6.71 -2.70 8.37; -5.46 3.77 9.18; -4.22 1.61 9.98; -6.70 -2.69 10.86; -5.43 3.78 11.68; -4.22 1.59 12.58; -6.74 -2.82 13.40; -5.49 3.68 14.26; -4.01 1.35 15.08; -6.72 1.60 6.00; -5.47 -0.55 6.64; -4.22 5.93 7.35; -6.71 1.61 8.37; -5.47 -0.55 9.16; -4.23 5.92 10.03; -6.72 1.63 10.85; -5.50 -0.50 11.65; -4.26 5.98 12.75; -6.72 1.60 13.43; -5.35 -0.71 14.09; -5.54 5.38 16.06"}, "notes_on_the_results": {"warnings": ["The electrode's bonds have changed by 0.28 Å rms since it was joined, so it may no longer have the named structure.", "At the interface, 2 Al of the electrode's atoms lost at least half of their bonds within it.", "The two sides' outermost atoms pass each other by 0.1 Å, so the interface isn't quite abrupt."]}, "run_times": ["structure search with the learned potential PET-MAD and D3 (198 atoms): 484 s on 16 vCPUs (Intel Xeon).", "r²SCAN+rVV10 relaxation of the stack in our DFT code (198 atoms): 1,140 s on 32 vCPUs (AMD EPYC).", "r²SCAN+rVV10 gating of the stack with frozen ions in our DFT code, 2 runs (198 atoms): 882 to 945 s each on 32 vCPUs (AMD EPYC).", "r²SCAN+rVV10 gating of the stack with relaxed ions in our DFT code (198 atoms): 4,132 s on 60 vCPUs (Intel Xeon).", "r²SCAN+rVV10 dielectric response of the bulk crystal in our DFT code (10 atoms): 63 s on 16 vCPUs (AMD EPYC)."]}